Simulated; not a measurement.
{"formula": "C10H16O5", "space_group": "P2_1", "property": "relaxed structure and formation energy", "method": {"name": "r²SCAN+rVV10", "program": "dft", "known_error": "On molecular and organic crystals with hydrogen in our tests, none with a Hubbard U, it put 14 formation energies 0.1 eV per atom below their measured enthalpies, and made volumes 5% too small, on average. Its competing phases and elements may have used any of our builds. Put on one zero, their energies agreed within 0.13 meV per atom in nine of ten, but about one magnetic run in fifty ended in another state."}, "notes": ["The hull is built from a list of measured and predicted phases of these elements, in the same method. Most of those were relaxed by a learned potential and then loosely by DFT, which in a few left the potential's cell as it was.", "The formation energy leaves out zero-point energy, which matters with so much hydrogen.", "The cohesive energy is relative to free atoms, and not to free molecules.", "An organic compound can lie far above the hull and still keep, since its bonds change only over high barriers.", "The groups are judged by their atoms' distances, and leave out bonds to metals.", "A label such as C1 counts that element's sites, in the structure's order.", "The formation energy is relative to graphite, H₂ molecules and O₂ molecules.", "Our list of phases has no other structure of this formula, so none was compared.", "In a crystal of molecules, the gap in r²SCAN+rVV10 was typically 35 to 45% narrower than by G₀W₀ in our tests."], "structure": {"cell": {"a": 7.519, "b": 5.65, "c": 11.536, "beta": 90.19}, "sites": [["C", "2a", 0.0523, 0, 0.3963], ["C", "2a", 0.0918, 0.8449, 0.1902], ["C", "2a", 0.1332, 0.8129, 0.3194], ["C", "2a", 0.148, 0.634, 0.1144], ["C", "2a", 0.3436, 0.5869, 0.1152], ["C", "2a", 0.3376, 0.8967, 0.6902], ["C", "2a", 0.3881, 0.8603, 0.8181], ["C", "2a", 0.4079, 0.6414, 0.3798], ["C", "2a", 0.3954, 0.1375, 0.6418], ["C", "2a", 0.4168, 0.3978, 0.1647], ["H", "2a", 0.0921, 0.4982, 0.6099], ["H", "2a", 0.0887, 0.9639, 0.4862], ["H", "2a", 0.0917, 0.6366, 0.3478], ["H", "2a", 0.0763, 0.4761, 0.1448], ["H", "2a", 0.1024, 0.1756, 0.3736], ["H", "2a", 0.1006, 0.5578, 0.9475], ["H", "2a", 0.158, 0.2421, 0.8432], ["H", "2a", 0.1622, 1.0026, 0.1589], ["H", "2a", 0.1931, 0.8789, 0.6834], ["H", "2a", 0.2094, 0.9153, 0.9377], ["H", "2a", 0.3333, 0.2668, 0.2071], ["H", "2a", 0.3312, 0.1687, 0.5582], ["H", "2a", 0.354, 0.6774, 0.8409], ["H", "2a", 0.3582, 0.2826, 0.6992], ["H", "2a", 0.3962, 0.7555, 0.6378], ["H", "2a", 0.4279, 0.7214, 0.076], ["O", "2a", 0.0928, 0.3904, 0.8252], ["O", "2a", 0.0873, 0.6944, 0.0004], ["O", "2a", 0.2861, 0.0166, 0.8894], ["O", "2a", 0.3302, 0.4912, 0.435], ["O", "2a", 0.3255, 0.8265, 0.3296]], "relaxed_in": "r²SCAN+rVV10", "before_relaxation": {"source": "a measured one from the Crystallography Open Database", "space_group": "P2_1", "cell": {"a": 7.585, "b": 5.833, "c": 11.817, "beta": 90.21}, "sites": [["C", "2a", 0.0513, 0, 0.386], ["C", "2a", 0.0954, 0.8424, 0.1866], ["C", "2a", 0.1304, 0.8145, 0.3135], ["C", "2a", 0.1536, 0.6378, 0.1142], ["C", "2a", 0.3472, 0.5872, 0.1204], ["C", "2a", 0.348, 0.9039, 0.6833], ["C", "2a", 0.3924, 0.8639, 0.8081], ["C", "2a", 0.3994, 0.6453, 0.3797], ["C", "2a", 0.4054, 0.139, 0.6382], ["C", "2a", 0.4153, 0.4031, 0.1695], ["H", "2a", 0.0773, 0.4978, 0.622], ["H", "2a", 0.0833, 0.9734, 0.4654], ["H", "2a", 0.0862, 0.6616, 0.3391], ["H", "2a", 0.0866, 0.4986, 0.1385], ["H", "2a", 0.0966, 0.1495, 0.3619], ["H", "2a", 0.1029, 0.5784, 0.9604], ["H", "2a", 0.1419, 0.2643, 0.8411], ["H", "2a", 0.1627, 0.9798, 0.1603], ["H", "2a", 0.219, 0.8882, 0.6728], ["H", "2a", 0.2307, 0.9324, 0.9243], ["H", "2a", 0.3357, 0.2864, 0.1924], ["H", "2a", 0.3443, 0.1705, 0.5657], ["H", "2a", 0.3637, 0.7012, 0.8273], ["H", "2a", 0.3715, 0.2597, 0.6928], ["H", "2a", 0.4054, 0.783, 0.6377], ["H", "2a", 0.426, 0.6939, 0.0869], ["O", "2a", 0.0878, 0.3883, 0.8308], ["O", "2a", 0.1019, 0.6966, 0.001], ["O", "2a", 0.2855, 0.0112, 0.8764], ["O", "2a", 0.3189, 0.5067, 0.434], ["O", "2a", 0.3212, 0.8234, 0.3266]]}}, "values": {"formation_energy_eV_per_atom": -0.4, "energy_above_hull_meV_per_atom": 178, "cohesive_energy_eV_per_atom": 4.55, "band_gap_eV": 4.79, "gap_is_direct": false, "least_direct_gap_eV": 4.81, "density_g_per_cm3": 1.47, "volume_Å3_per_atom": 7.91, "magnetic_order": "none", "covalent_groups_of_non_metals_per_formula_unit": {"C10H16O5": 1}, "dimensions_of_bonding": 0, "is_polar": true, "nearest_neighbours_Å": {"H–O": 0.99, "C–H": 1.09, "C–O": 1.21}, "neighbours": {"C1": "3 H at 1.09 Å and 1 C at 1.51 Å", "C2, C3, C4 and C7": "1 H at 1.09 to 1.10 Å, 1 O at 1.42 to 1.45 Å and 2 C at 1.49 to 1.54 Å", "C5 and C10": "1 H at 1.09 Å and 2 C (1 at 1.33 and 1 at 1.49 to 1.50 Å) (C–C–C 124 to 125°)", "C6 and C9": "2 H at 1.09 Å (107 to 108° apart) and 2 C at 1.50 to 1.54 Å (C–C–C 111 to 114°)", "C8": "2 O at 1.21 and 1.35 Å (123° apart) and 1 C at 1.50 Å", "H1, H2, H3, H4, H5, H8, H9, H11, H12, H13, H14, H15 and H16": "1 C at 1.09 to 1.10 Å", "H6, H7 and H10": "1 O at 0.99 Å, facing 1 O at 1.68 to 1.71 Å (O–H···O 161 to 171°)", "O1, O2 and O3": "1 H at 0.99 Å and 1 C at 1.42 to 1.43 Å", "O4": "1 C at 1.21 Å", "O5": "2 C at 1.35 and 1.45 Å (117° apart)"}, "lowest_mixture_of_other_formulas": [{"formula": "H2O", "space_group": "R-3", "share_of_atoms": 0.484, "formation_energy_eV_per_atom": -1.067, "structure_is_from": "the Materials Project"}, {"formula": "C", "share_of_atoms": 0.274}, {"formula": "CH4", "space_group": "I-43m", "share_of_atoms": 0.242, "formation_energy_eV_per_atom": -0.258, "structure_is_from": "the Materials Project"}], "energy_above_that_mixture_meV_per_atom": 178}, "measured": ["Measured at 100 K: a = 7.585 Å, b = 5.833 Å, c = 11.817 Å and β = 90.21° (Journal of Organic Chemistry, 2012; COD 4027002). The relaxed volume is 6.3% smaller. In the measured cell, the relaxed fractional coordinates put every atom but H within 0.16 Å of its measured place, and every H within 0.26 Å. A measured place of H is often rough, above all where it was found with X-rays, which hardly see H and put it too near the atom that it is bonded to."], "notes_on_the_results": {"notes": ["DFT reaches this structure both by itself and after a learned potential has taken the relaxation's first steps. No distortion of lower symmetry was looked for, except any that an order of spins or orbitals brings, so the crystal may be unstable against one.", "Its volume ends 6% smaller than in the measured structure from which it began. The calculation leaves out thermal and zero-point expansion.", "The strongest bonds, judged by their lengths, form separate C₁₀H₁₆O₅ groups, and the shortest contact between those is H–O at 1.68 Å. Between atoms other than H it is O–O at 2.65 Å.", "No moments survive from a start with parallel spins.", "The band gap is indirect, from Γ to a point near k = (0.15, 0.02, −0.42). At their nearest, the two edges' k-points lie 0.26 Å⁻¹ apart. The least direct gap lies at the zone-boundary point k = (0, 0, 0.5). Here k is in the reciprocal axes of the conventional cell."]}, "run_times": {"relaxation_and_ground_state": ["The learned potential PET-MAD, first guess at the structure, which DFT may not use (62 atoms): 20 s on 4 vCPUs (Intel Xeon).", "r²SCAN+rVV10 single point, 2 runs (62 atoms, 18 k-points, spin-polarised): 16 to 17 s each on 16 vCPUs (Intel Xeon).", "r²SCAN+rVV10 relaxation, 4 runs (62 atoms): from 21 s (18 k-points, 8 steps) to 35 s (18 k-points, 13 steps) on 16 vCPUs (Intel Xeon), summing to 1.8 min.", "r²SCAN+rVV10 single point with band energies, 3 runs (62 atoms, 16 k-points): from 17 s (bands at 72 k-points) to 31 s (bands at 44 k-points) on 16 vCPUs, summing to 68 s.", "Together these used 58 vCPU-minutes."]}}